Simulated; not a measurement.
{"formula": "CaAuAs", "space_group": "P6_3/mmc", "property": "surface energy and work function", "of": {"face": "(1 0 -1 2)", "termination": "AuAs, with 2 Ca at 0.46 Å beneath it as cut"}, "method": {"name": "r²SCAN on a slab", "program": "dft", "known_error": "In our r²SCAN tests, work functions were 0.2 eV too low on average and up to 0.7 (37 faces of 16 crystals), and five elements' mean surface energies within 21% of measurement; compounds' are untested."}, "notes": ["The surface stress is rough: in our test on one face of a metal, it went from 0.8 to 1.9 N/m with the mesh and the thickness.", "The cut breaks 12.3 Ca–As (3.23 Å), 12.3 Ca–Au (3.23 Å) and 4.1 Au–As (2.55 Å) bonds per nm², for the two new faces together.", "The slab is bare and stoichiometric. A learned potential (PET-OMat) chose its cut and starting positions, from which r²SCAN relaxed it. A reconstruction may have been missed, and no other thickness was tried.", "The values leave out spin–orbit coupling."], "values": {"surface_energy_J_per_m2": 0.73, "work_function_eV": 3.67, "tensile_surface_stress_averaged_over_directions_N_per_m": 0.4, "outer_atoms_move_out_from_slab_middle_A": {"Au": -0.36, "As": -0.04}}, "structure": {"cell": {"a": 4.411, "c": 7.966}, "sites": [["Ca", "2a", 0, 0, 0], ["Au", "2c", "1/3", "2/3", 0.25], ["As", "2d", "1/3", "2/3", 0.75]], "relaxed_in": "r²SCAN", "starting_structure": "a calculated one from the Materials Project", "slab": {"atoms": 30, "thickness_A": 13.8, "surface_cell": {"a": 4.41, "b": 11.04, "gamma": 90.0}}}, "ground_state": {"method": "r²SCAN", "program": "dft", "energy_above_hull_meV_per_atom": 0, "magnetic_order": "none"}, "run_times": {"this_property": ["The learned potential PET-OMat, first guess at the structure, which DFT may not use (6 atoms): 7 s on 4 vCPUs (Intel Xeon).", "The learned potential PET-OMat, screening and relaxations of candidate slabs, 3 runs (at most 112 atoms): from 33 s (1 face) to 7.3 min (13 faces) on 16 vCPUs (AMD EPYC), summing to 8.7 min.", "r²SCAN relaxation in a fixed cell, 3 runs (cell with vacuum, 6 steps): from 65 s (24 atoms, 45 k-points) to 2.7 min (60 atoms, 20 k-points) on 16 vCPUs (AMD EPYC), summing to 5.0 min.", "r²SCAN single point, 5 runs: from 26 s (12 atoms, 936 k-points) to 2.3 min (60 atoms, 42 k-points, cell with vacuum) on 16 vCPUs (AMD EPYC), summing to 5.0 min.", "r²SCAN single point (6 atoms, 1,560 k-points): 69 s on 4 vCPUs (AMD EPYC).", "Together these used 5.1 vCPU-hours.", "These runs were for 3 cuts of its faces together."]}}